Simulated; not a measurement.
{"formula": "ScPO4", "space_group": "I4_1/amd", "property": "the electronic and static permittivities, Born charges and optical vibrations at Γ", "method": {"name": "the dielectric response, starting from the crystal as relaxed in revPBE+D3", "program": "our DFT code", "run_in": "revPBE+D3", "as_run": ["Our DFT code calculated the response to a field and the vibrations at Γ by perturbation theory in revPBE+D3, for the relaxed crystal."], "by_quantity": ["birefringence: revPBE+D3, of the electrons alone, at long wavelengths; in size", "refractive index: revPBE+D3, of the electrons alone, at long wavelengths"], "in_general": "Perturbation theory gives the electronic permittivity and, except in most magnets, the Born charges. Where it can't take the ground state's functional, another stands in. Harmonic vibrations give the ions' part. Against measurements, r²SCAN's electronic permittivity was typically 5% off (HSE06's 2%), at worst 31% high or 66% low, and the top frequency 3%. Across 120 crystals, r²SCAN's static permittivity was typically 4% off below 20, and 21% above. Our DFT code gives the electrons' response and force constants. A repeat uses VASP. Our own scripts take slopes where runs give only forces or Berry phases, impose symmetry and sum rules, find the modes, and apply Gonze and Lee's formulas."}, "notes": ["Our DFT code calculated the response to a field and the vibrations at Γ by perturbation theory in revPBE+D3, for the relaxed crystal."], "structure": {"origin_choice": 2, "cell": {"a": 6.592, "c": 5.824}, "sites": [["Sc", "4a", 0, 0.75, 0.125], ["P", "4b", 0, 0.25, 0.375], ["O", "16h", 0, 0.0686, 0.206]], "relaxed_in": "revPBE+D3", "starting_structure": "a measured one from the Crystallography Open Database"}, "values": {"electronic_permittivity": 3.8, "static_permittivity": 12.0, "refractive_index": 1.95, "birefringence": 0.138, "lowest_optical_vibration_at_Γ_in_cm⁻¹": 105, "highest_vibration_at_Γ_without_the_longitudinal_shift_in_cm⁻¹": 1053, "highest_vibration_at_Γ_with_the_longitudinal_shift_in_cm⁻¹": 1171}, "notes_on_the_results": {"notes": ["Electronic permittivity ε∞, with the ions held: 3.62 in the plane of a and b and 4.16 along c, with a mean of 3.80. Well below the gap and above the vibrations, the mean gives a refractive index of 1.950, and the birefringence is 0.138, with the higher index for a field along c.", "Born charges in e, as means over directions: Sc +4.07, P +3.91 (principal values +3.47, +3.47 and +4.78), O −2.00 (principal values −3.07, −1.88 and −1.03).", "Static permittivity, with the ions free and the cell held: 11.0 in the plane of a and b and 14.0 along c, with a mean of 12.0. Of the 8.22 that the ions add to the mean, 3.82 comes from the vibration at 266 cm⁻¹ (kinetic energy 63% Sc and 31% O), 2.92 from that at 309 cm⁻¹ (59% Sc and 40% O) and 0.68 from that at 961 cm⁻¹ (59% O and 41% P). The polar vibrations' mean frequency, weighted by what each adds and taken over inverse squares, is 304 cm⁻¹.", "Optical vibrations at Γ, without the longitudinal shift, run from 105 to 1053 cm⁻¹, and number 33. The lowest one's kinetic energy is 100% O, and the highest one's 63% O and 37% P. With the field that a long polar wave brings, the highest frequency in any direction is 1171 cm⁻¹, and that vibration's kinetic energy is 54% O and 46% P."]}, "run_times": {"this_calculation": ["Our DFT code, revPBE+D3 DFPT Γ-point phonons, permittivity and Born charges with their ground state (12 atoms, 72 k-points, further k-points of its own for the field's response): 15 s on 4 vCPUs (AMD EPYC)."]}}